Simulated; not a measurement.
{"formula": "Ca3Sn2S7", "space_group": "Pbam", "property": "relaxed structure and formation energy", "method": {"name": "r²SCAN", "program": "dft", "known_error": "On compounds other than oxides and halides in our tests, it missed measured formation enthalpies by 0.06 eV per atom and volumes by 1.6% on average. Its competing phases and elements may have used any of our builds. Put on one zero, their energies agreed within 0.13 meV per atom in nine of ten, but about one magnetic run in fifty ended in another state."}, "notes": ["A learned potential took the relaxation's first steps, and DFT finished it. No distortion of lower symmetry was looked for, except any that an order of spins or orbitals brings, so the crystal may be unstable against one.", "The values with spin–orbit coupling rest on a further run, with no atom moved. All the others leave it out.", "The hull is built from a list of measured and predicted phases of these elements, in the same method. Most of those were relaxed by a learned potential and then loosely by DFT, which in a few left the potential's cell as it was.", "A label such as Ca1 counts that element's sites, in the structure's order.", "The formation energy is relative to fcc Ca, grey Sn and orthorhombic S₈.", "The relaxed crystal is itself among the listed phases, one from the Materials Project."], "structure": {"cell": {"a": 11.305, "b": 12.496, "c": 3.857}, "sites": [["Ca", "2a", 0, 0, 0], ["Ca", "4g", 0.1132, 0.3469, 0], ["Sn", "4h", 0.2146, 0.6052, 0.5], ["S", "2d", 0, 0.5, 0.5], ["S", "4g", 0.1435, 0.7082, 0], ["S", "4h", 0.0815, 0.1767, 0.5], ["S", "4h", 0.2054, 0.9285, 0.5]], "relaxed_in": "r²SCAN", "before_relaxation": {"source": "a calculated one from the Alexandria database", "space_group": "Pbam", "cell": {"a": 11.343, "b": 12.553, "c": 3.878}, "sites": [["Ca", "2a", 0, 0, 0], ["Ca", "4g", 0.1129, 0.3472, 0], ["Sn", "4h", 0.2149, 0.6059, 0.5], ["S", "2d", 0, 0.5, 0.5], ["S", "4g", 0.143, 0.71, 0], ["S", "4h", 0.0802, 0.1771, 0.5], ["S", "4h", 0.205, 0.9285, 0.5]]}}, "values": {"formation_energy_eV_per_atom": -1.399, "energy_above_hull_meV_per_atom": 78, "cohesive_energy_eV_per_atom": 4.19, "band_gap_eV": 0.98, "gap_is_direct": false, "least_direct_gap_eV": 1.06, "density_g_per_cm3": 3.55, "volume_Å3_per_atom": 22.7, "magnetic_order": "none", "formation_energy_with_spin_orbit_eV_per_atom": -1.396, "band_gap_with_spin_orbit_eV": 0.98, "least_direct_gap_with_spin_orbit_eV": 1.06, "dimensions_of_bonding": 3, "is_polar": false, "nearest_neighbours_Å": {"Sn–S": 2.39, "Ca–S": 2.89}, "neighbours": {"Ca1": "8 S (4 at 3.07 and 4 at 3.15 Å) [CaS₈ cube]", "Ca2": "8 S at 2.89 to 3.25 Å", "Sn": "5 S at 2.39 to 2.76 Å", "S1": "2 Sn at 2.76 Å and 4 Ca at 3.00 Å", "S2": "2 Sn at 2.45 Å (104° apart) and 2 Ca at 2.98 and 3.25 Å", "S3 and S4": "1 Sn at 2.39 to 2.47 Å and 4 Ca at 2.89 to 3.15 Å"}, "shortest_distances_of_other_pairs_Å": {"Ca–Ca": 3.86, "Sn–Sn": 3.86, "Ca–Sn": 3.93}, "lowest_mixture_of_other_formulas": [{"formula": "CaS", "space_group": "Fm-3m", "share_of_atoms": 0.5, "formation_energy_eV_per_atom": -2.461, "structure_is_from": "the Materials Project"}, {"formula": "SnS2", "space_group": "P-3m1", "share_of_atoms": 0.5, "formation_energy_eV_per_atom": -0.492, "structure_is_from": "the Materials Project"}], "energy_above_that_mixture_meV_per_atom": 78}, "notes_on_the_results": {"notes": ["Through its 8 S, Ca1 shares faces with 2 Ca, edges with 4 Ca and 4 Sn, and corners with 8 Ca. Through its 8 S, Ca2 shares faces with 2 Ca, edges with 3 Ca and 6 Sn, and corners with 8 Ca. Through its 5 S, Sn shares edges with 8 Ca, and corners with 3 Sn (Sn–S–Sn 104 to 180°).", "Another structure of this formula, one from the Materials Project in space group Ima2, lies 42 meV per atom below the crystal. That structure has a formation energy of −1.441 eV per atom and 26.8 Å³ per atom, and is listed with 48 atoms in its primitive cell. On its own mesh of k-points, that structure's gap is 2.5 eV in r²SCAN.", "No moments survive from a start with parallel spins.", "The band gap is indirect, from the zone-boundary point k = (0.5, 0.5, 0.5) to Γ. The least direct gap lies at Γ. Here k is in the reciprocal axes of the conventional cell.", "At its size, the gap in r²SCAN is typically 20 to 40% too narrow, by our tests, and can be under half the real one."]}, "run_times": {"relaxation_and_ground_state": ["The learned potential PET-MAD, first guess at the structure, which DFT may not use (24 atoms): 12 s on 4 vCPUs (AMD EPYC).", "r²SCAN single point, 2 runs (24 atoms): 12 s (24 k-points) and 19 s (20 k-points, spin-polarised) on 4 vCPUs (AMD EPYC).", "r²SCAN single point (24 atoms, 84 k-points): 7 s on 16 vCPUs (AMD EPYC).", "r²SCAN relaxation (24 atoms, 40 k-points, 6 steps): 10 s on 16 vCPUs (AMD EPYC).", "r²SCAN single point with band energies, 4 runs (24 atoms, 60 k-points): from 7 s (bands at 18 k-points) to 14 s (bands at 65 k-points) on 16 vCPUs (AMD EPYC), summing to 39 s.", "r²SCAN+SOC single point with band energies (24 atoms, 24 k-points, bands at 10 k-points): 16 s on 16 vCPUs (AMD EPYC).", "Together these used 22 vCPU-minutes."]}}